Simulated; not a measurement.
{"formula": "Ti2Nb5Mo", "space_group": "I4/mmm", "property": "electric field gradients and quadrupole couplings", "method": {"name": "r²SCAN", "program": "dft", "known_error": "In our tests on 74 crystals, none a known magnet or with a U, 83 quadrupole couplings lay typically 10% from the measured ones, but small ones can be far off, and in four salts with nearly degenerate d orbitals Fe's Mössbauer splittings were mostly 1.6 to 3 times too large."}, "notes": ["The gradients are for atoms at rest. Vzz is the tensor's principal value of largest size. A coupling is the size of eQVzz/h, for the isotope's tabulated quadrupole moment Q (Stone, IAEA, INDC(NDS)-0833, 2021). A site's number counts its element's sites in the structure's order.", "The gradients are those of the magnetic state, whose order, uneven filling of the orbitals or slight distortion can give a site a gradient or an asymmetry that the structure's symmetry forbids. Where it makes a site's atoms differ, the largest is given. An NQR line leaves out the hyperfine field of that order, which would split it."], "caution": "Some of these results are doubtful; see the notes after them.", "values": {"sites": {"Ti": {"Vzz_1e21_V_per_m2": 0.51, "asymmetry": 0.0, "isotope": "49Ti", "quadrupole_coupling_size_MHz": 3.02, "highest_NQR_line_MHz": 0.648}, "Nb1": {"Vzz_1e21_V_per_m2": 0.78, "asymmetry": 0.0, "Vzz_axis": "along c", "isotope": "93Nb", "quadrupole_coupling_size_MHz": 6.01, "highest_NQR_line_MHz": 1.0}, "Nb2": {"Vzz_1e21_V_per_m2": 1.55, "asymmetry": 0.66, "Vzz_axis": "at right angles to c", "isotope": "93Nb", "quadrupole_coupling_size_MHz": 12.0, "highest_NQR_line_MHz": 1.92}, "Mo": {"Vzz_1e21_V_per_m2": -1.23, "asymmetry": 0.0, "isotope": "95Mo", "quadrupole_coupling_size_MHz": 0.654, "highest_NQR_line_MHz": 0.196}}}, "structure": {"cell": {"a": 4.615, "c": 13.117}, "sites": [["Ti", "4e", 0, 0, 0.2497], ["Nb", "2a", 0, 0, 0], ["Nb", "8g", 0, 0.5, 0.1202], ["Mo", "2b", 0, 0, 0.5]], "relaxed_in": "r²SCAN", "starting_structure": "a calculated one from the Alexandria database"}, "ground_state": {"method": "r²SCAN", "program": "dft", "energy_above_hull_meV_per_atom": 48, "magnetic_order": "antiferromagnetic"}, "notes_on_the_results": {"notes": ["At Nb1, a coarser mesh of k-points changes the gradient by 15%.", "At Nb2, a coarser mesh of k-points changes the gradient by 9%.", "By Löwdin's projections, Nb1's d orbitals hold 4.46 electrons, and dxy + dx²−y² − (dxz + dyz)/2 − dz² is +0.05, with z along the axis of Vzz; Nb2's d orbitals hold 4.42 electrons, and dxy + dx²−y² − (dxz + dyz)/2 − dz² is −0.04, with z along the axis of Vzz. These counts move charge from anions to cations, so they compare only between sites with like neighbours, and to about 0.03 electron. A positive imbalance makes Vzz more positive, but uneven p orbitals, which aren't counted, often outweigh it.", "At Ti and Mo, a coarser mesh of k-points may change the gradient by up to a quarter, or by 0.04 × 10²¹ V/m² where it is small.", "The remaining notes are on the crystal's structure and ground state.", "DFT often gives a metal weak moments that the real one lacks, so this one's may not be real."]}, "run_times": {"this_property": ["r²SCAN single point with electric field gradients, 2 runs (16 atoms, spin-polarised): 24 s (324 k-points) and 41 s (726 k-points) on 16 vCPUs (AMD EPYC).", "r²SCAN single point (16 atoms, 392 k-points, spin-polarised): 42 s on 16 vCPUs (AMD EPYC).", "Together these used 29 vCPU-minutes."]}}